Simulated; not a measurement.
{"formula": "Ca5Zn4Al", "space_group": "P4/mmm", "property": "relaxed structure and formation energy", "method": {"name": "r²SCAN", "program": "dft", "known_error": "On alloys and other crystals with few anions or none in our tests, it missed measured formation enthalpies by 0.05 eV per atom and volumes by 1.5% on average. Its competing phases and elements may have used any of our builds. Put on one zero, their energies agreed within 0.13 meV per atom in nine of ten, but about one magnetic run in fifty ended in another state."}, "notes": ["A learned potential took the relaxation's first steps, and DFT finished it. No distortion of lower symmetry was looked for, except any that an order of spins or orbitals brings, so the crystal may be unstable against one.", "The hull is built from a list of measured and predicted phases of these elements, in the same method. Most of those were relaxed by a learned potential and then loosely by DFT, which in a few left the potential's cell as it was.", "The states at the Fermi level are averaged over about 0.1 eV.", "A label such as Ca1 counts that element's sites, in the structure's order.", "The formation energy is relative to fcc Ca, hcp Zn and fcc Al.", "Our list of phases has no other structure of this formula, so none was compared."], "structure": {"cell": {"a": 3.654, "c": 18.46}, "sites": [["Ca", "1a", 0, 0, 0], ["Ca", "2g", 0, 0, 0.1991], ["Ca", "2g", 0, 0, 0.3965], ["Zn", "2h", 0.5, 0.5, 0.0977], ["Zn", "2h", 0.5, 0.5, 0.2993], ["Al", "1d", 0.5, 0.5, 0.5]], "relaxed_in": "r²SCAN", "before_relaxation": {"source": "a calculated one from the Alexandria database", "space_group": "P4/mmm", "cell": {"a": 3.681, "c": 18.478}, "sites": [["Ca", "1a", 0, 0, 0], ["Ca", "2g", 0, 0, 0.2001], ["Ca", "2g", 0, 0, 0.3982], ["Zn", "2h", 0.5, 0.5, 0.0991], ["Zn", "2h", 0.5, 0.5, 0.301], ["Al", "1d", 0.5, 0.5, 0.5]]}}, "values": {"formation_energy_eV_per_atom": -0.225, "energy_above_hull_meV_per_atom": 41, "cohesive_energy_eV_per_atom": 2.21, "band_gap_eV": 0.0, "states_at_fermi_level_per_eV_per_atom": 0.58, "unenhanced_sommerfeld_coefficient_mJ_per_K2_per_mol_of_atoms": 1.36, "density_g_per_cm3": 3.29, "volume_Å3_per_atom": 24.65, "magnetic_order": "none", "dimensions_of_bonding": 3, "is_polar": false, "nearest_neighbours_Å": {"Ca–Zn": 3.15, "Ca–Al": 3.21}, "neighbours": {"Ca1": "8 Zn at 3.15 Å and 6 Ca (4 at 3.65 and 2 at 3.67 Å)", "Ca2": "8 Zn (4 at 3.18 and 4 at 3.19 Å) and 6 Ca (1 at 3.64, 4 at 3.65 and 1 at 3.67 Å)", "Ca3": "4 Zn at 3.15 Å, 4 Al at 3.21 Å and 5 Ca (1 at 3.64 and 4 at 3.65 Å)", "Zn1": "8 Ca (4 at 3.15 and 4 at 3.19 Å)", "Zn2": "8 Ca (4 at 3.15 and 4 at 3.18 Å)", "Al": "8 Ca at 3.21 Å"}, "shortest_distances_of_other_pairs_Å": {"Zn–Zn": 3.61, "Al–Al": 3.65, "Zn–Al": 3.71}, "lowest_mixture_of_other_formulas": [{"formula": "CaZn", "space_group": "Pnma", "share_of_atoms": 0.55, "formation_energy_eV_per_atom": -0.252, "structure_is_by_analogy": true}, {"formula": "Ca2Zn2Al", "space_group": "Immm", "share_of_atoms": 0.312, "formation_energy_eV_per_atom": -0.328, "structure_is_by_analogy": true}, {"formula": "Ca8Al3", "space_group": "P-1", "share_of_atoms": 0.138, "formation_energy_eV_per_atom": -0.185, "structure_is_from": "the Materials Project"}], "energy_above_that_mixture_meV_per_atom": 41}, "notes_on_the_results": {"notes": ["The relaxed crystal is itself among the listed phases, one from Alexandria.", "No lower state came from starting with parallel or opposed spins."]}, "run_times": {"relaxation_and_ground_state": ["The learned potential PET-MAD, first guess at the structure, which DFT may not use (10 atoms): 9 s on 4 vCPUs (AMD EPYC).", "r²SCAN single point, 11 runs: from 10 s (10 atoms, 128 k-points, light settings) to 27 s (10 atoms, 128 k-points, spin-polarised, light settings) on 4 vCPUs (AMD EPYC), summing to 3.5 min.", "r²SCAN single point (20 atoms, 81 k-points, spin-polarised, light settings): 5 s on 16 vCPUs (AMD EPYC).", "r²SCAN relaxation (10 atoms, 144 k-points, 5 steps): 19 s on 4 vCPUs (AMD EPYC).", "r²SCAN single point with band energies (10 atoms, 256 k-points, bands at 124 k-points): 6 s on 16 vCPUs (AMD EPYC).", "Together these used 19 vCPU-minutes."]}}